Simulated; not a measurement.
{"formula": "LaZrO2N", "space_group": "Pnma", "property": "spin–orbit splittings at the band edges", "method": {"name": "r²SCAN with spin–orbit coupling", "program": "dft", "known_error": "In our tests on 11 semiconductors with no atom heavier than tellurium, r²SCAN's split-off energies were typically 5% under the measured ones (in Carrier and Wei, arXiv:cond-mat/0403409), while its gaps are usually too narrow, and its spin splittings have had only one test against measurement (Sakano et al., arXiv:1205.3005)."}, "notes": ["The bands, and so the gap, were made self-consistent with spin–orbit coupling, with no atom moved.", "The crystal has an inversion, which with time reversal keeps every level twofold, so no band's spins are split.", "Coordinates of k are in the reciprocal axes of the conventional cell.", "The remaining notes are on the crystal's structure and ground state.", "The gap in r²SCAN is typically 20 to 30% too narrow, by our tests."], "values": {"r²SCAN_gap_without_the_coupling_eV": 2.06, "r²SCAN_gap_with_the_coupling_eV": 2.06, "valence_top_at": "zone-boundary point k = (0.5, 0, 0.5)", "conduction_bottom_at": "Γ", "valence_spin_splitting_meV": 0, "valence_spin_splitting_coefficient_α_eV_Å": 0, "conduction_spin_splitting_meV": 0, "conduction_spin_splitting_coefficient_α_eV_Å": 0}, "measured": ["Measured: band gap 2.8 eV."], "structure": {"cell": {"a": 5.777, "b": 8.49, "c": 5.742}, "sites": [["La", "4c", 0.0314, 0.25, 0.4888], ["Zr", "4a", 0, 0, 0], ["O", "8d", 0.1828, 0.5325, 0.3174], ["N", "4c", 0.4743, 0.25, 0.4267]], "relaxed_in": "r²SCAN", "starting_structure": "a calculated one from the Materials Project"}, "ground_state": {"method": "r²SCAN", "program": "dft", "energy_above_hull_meV_per_atom": 19, "magnetic_order": "none"}, "notes_on_the_results": {"notes": ["Without the coupling, neither edge is a threefold level that lies clear of the other bands, so no split-off energy is given."]}, "run_times": {"this_property": ["r²SCAN+SOC single point with band energies (20 atoms, 36 k-points, with a search for the band edges over many further k-points): 21 s on 16 vCPUs (AMD EPYC)."]}}